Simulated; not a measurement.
{"step": "Ru(EtCp)2* → Ru(EtCp)* + (EtCp)*", "covered_by": "NH*, 10 in the cell, or 5.9 a nm²", "abbreviations": {"EtCp": "ethylcyclopentadienyl, C7H9"}, "face": "Ru(10-15)", "about": "Part of a network of reactions for the thermal atomic layer deposition of Ru on itself. The slab was cut from the crystal at rev-vdW-DF2's lattice (a = 2.711, c = 4.276 Å), and is 7.2 Å thick, with its lowest 50% of atoms held. It has narrow (0001) terraces, between steps of both close-packed sorts. In rev-vdW-DF2's tests of this slab with Cl, CO and an adatom, a finer k-mesh than the energies' moved an energy of adsorption by up to 0.01 eV (0.6%), a wider cell (where the site was the same) by 0.01 eV (0.6%), and more held layers by 0.13 eV (7.0%), where the percentages are of those energies' mean size.", "method": "Plane-wave PAW DFT in our DFT code. rev-vdW-DF2 made the structures and vibrations, from starts that learned potentials proposed, and r²SCAN+rVV10, optB88-vdW and RPBE are single points on those structures. optB88-vdW is close kin to rev-vdW-DF2, so their agreement shows little. RPBE has no dispersion, so it binds large fragments too weakly, to the slab and to each other. A star marks what is adsorbed. Energies are electronic, with no zero-point energy unless they say so. PET-MAD ran with D3 dispersion. The slab is Ru100, with its lowest 50 atoms held, in a cell of 1.69 nm² by 25 Å, with a dipole correction. Its k-mesh is 2×2 shifted for structures and 2×2 shifted for energies, which are extrapolated from a Gaussian smearing of 0.2 eV. Each energy had a search for lower electronic states. rev-vdW-DF2's also tested for a magnet, and the other methods have spin only where it found one. In a bond or a structure the slab's atoms are marked (s) and the layer's (l), and z is from the slab's highest atom under the layer alone. Atoms count as bonded within 1.22 times the sum of their covalent radii plus 0.1 Å, and hollows of different stacking aren't told apart. Wavenumbers are with the slab held still, so by the reduced mass the stretch of a bond to one of its atoms is too low, by up to about half where that atom is much the lighter. The layer is held still too, so the stretch of a heavy atom's bond to one of its light atoms can be several times too low. The layer's copies are spectators, and whatever the equation names is added to them. Every structure has that same count, which stay whole on the slab but are arranged anew, and its energy is taken against the layer alone, as its own search arranged it, which needn't be the lowest way. What is added can squeeze the spectators into the rest of a small cell, which can cost more than on a wide face at this coverage. Only a metal atom that is added, bare or in a complex, may bond to spectators, and not if one of its ligands is their like. Any other bond to one counts as another species, and so as another step. Whether such a layer would form, or last at a process's temperature, isn't tested here. Each reactant and product is at its lowest found, in a cell of its own with the whole layer. But Ru(EtCp)2* was sought by landing the free molecule, so a lower form may lie behind a barrier. A path may pass through such a form, and the values still count from the given one.", "the_layer_alone_in_rev-vdW-DF2": {"copies_by_their_bonds": {"N to 3 Ru": 8, "N to 4 Ru": 2}}, "search": "The learned potential PET-MAD began 32 scans, tried tops in 80 further arrangements of the spectators, and refined the lowest. DFT tried 3 of its lowest paths, and a lower one may exist. Moves between sites, of the spectators too, are taken to be faster than the step.", "known_errors": ["Against 15 barriers of small molecules on Ru, Rh, Ir and NiAl, derived from measurements (three are those of functionals that match molecular beams, one of them RPBE), the mean absolute error was 0.41 eV (46% of the mean size) in rev-vdW-DF2, 0.50 (55%) in r²SCAN+rVV10, 0.35 (39%) in optB88-vdW and 0.16 (18%) in RPBE. On average rev-vdW-DF2 put the 7 from the gas 0.56 eV (77%) too low, the 5 splittings on the surface 0.29 eV (31%) too low and the 3 recombinations 0.28 eV (22%) too high. In rev-vdW-DF2, 29 differences between them of over 0.2 eV (0.87 on average) were 58% off, and 86% had the right sign. So rev-vdW-DF2 missed our pass mark (0.2 eV and 25%, with differences under 50% off and 85% right in sign). RPBE met it. Trends between faces are barely tested. No measured case had a halogen, a precursor or a large ligand, or was on Mo or a silicide.", "In all 26 whole reactions that were checked against tabulated enthalpies (of metal halides, carbonyls and RuO₄), all four methods put the way from the gaseous precursor to the film too far uphill, by a mean 1.6 to 1.9 eV a molecule (47% to 57% of the mean size). Their spread doesn't show this error, and how it's shared among the steps is unknown.", "That check is of clean faces. Among spectators only two values were checked, water's binding among O on Ru and CO's barrier to burning among O on Rh (with 0.44 of a layer, against the measured 0.5), and the mean absolute error was 0.18 eV (20% of the mean size) in rev-vdW-DF2, 0.33 (37%) in r²SCAN+rVV10, 0.18 (21%) in optB88-vdW and 0.27 (30%) in RPBE. These are too few for a pass.", "A lower arrangement may exist. A fragment that is no step's reactant has seldom had such a start.", "Of 161 random states and tops on covered faces, a search twice as long from another seed found one lower by over 0.1 eV for 29 (18%), by 1.12 eV at most, and only a higher one for 25. It found one for 1 of the 2 that had none.", "In 14 random cases with no spin in the narrower cells, VASP's r²SCAN+rVV10 gave the saddles' heights over their two ends within 0.008 eV of this program's on average (1.0% of their mean size), and 0.04 eV at worst."], "outcome": "The top is a saddle that was converged on DFT's forces, with a negative curvature along its mode. DFT relaxations from its two sides gave the structures before and after it. Those could stop at 0.05 eV/Å, so either may be a shelf and no true minimum.", "top_above_the_reactants_eV": {"covered": {"rev-vdW-DF2": 0.52, "r²SCAN+rVV10": 0.59, "optB88-vdW": 0.35, "RPBE": 0.73, "range": "0.38 eV, 69% of their mean size (0.24 eV without RPBE)"}, "clean": {"rev-vdW-DF2": 0.05, "r²SCAN+rVV10": 0.08, "optB88-vdW": 0.0, "RPBE": 0.0}}, "top_above_the_free_molecule_eV": {"covered": {"rev-vdW-DF2": -0.74, "r²SCAN+rVV10": -1.09, "optB88-vdW": -0.87, "RPBE": 2.18, "range": "3.27 eV, 268% of their mean size (0.35 eV without RPBE)", "signs": "differ, but only by RPBE's"}, "clean": {"rev-vdW-DF2": -3.02, "r²SCAN+rVV10": -3.56, "optB88-vdW": -2.86, "RPBE": 0.29}}, "rise_of_the_top_from_the_clean_face_eV": {"rev-vdW-DF2": 2.28, "r²SCAN+rVV10": 2.47, "optB88-vdW": 1.99, "RPBE": 1.89, "range": "0.58 eV, 27% of their mean size (0.48 eV without RPBE)", "signs": "agree"}, "entrance": "PET-MAD pressed the molecule through the layer onto the slab and lifted it off in several ways, and DFT relaxed only the highest point of the lowest one or two, with the height of its centre held and springs that keep its bonds from stretching far, which can raise it. A point whose layer then moved by over 0.8 Å is passed over, so the easiest way in may be lower. It lay 3.9 Å from the slab, and at -0.18 eV against the free molecule in rev-vdW-DF2. So no clear barrier over the gas was seen, but the potential may hide one further in.", "rates": {"about": "By transition-state theory, at kT/h over the highest in free energy of the top and the two sides, with no tunnelling, diffusion or count of equivalent paths. Where two fragments meet, a constant is per site, and is to be multiplied by both coverages. The adsorbate's atoms vibrate harmonically on a rigid slab, with imaginary modes and those under 50 cm⁻¹ raised to that, which understates the entropy of what is loosely bound. They leave out the layer's own vibrations and the entropy of its arrangements. The products apart have no energy here, so no rise to them is counted.", "°C": [200, 300, 400], "forward": {"rev-vdW-DF2_zero_point_change_to_the_top_eV": -0.02, "rev-vdW-DF2_prefactor_over_the_top_at_300_°C_per_s": "2.9e+12", "log10_rate_constant_per_s": {"rev-vdW-DF2": [7.2, 8.1, 8.8], "r²SCAN+rVV10": [6.4, 7.4, 8.2], "optB88-vdW": [9.0, 9.6, 10.0], "RPBE": [4.9, 6.2, 7.2], "range": [4.1, 3.4, 2.8], "range_without_RPBE": [2.6, 2.2, 1.8]}}, "from_the_gas": {"about": "Of an ideal gas that is trapped at every collision, and then either leaves or takes this step, on 15 sites a nm². It assumes a free way to where the path begins, which may be a ready hole in the layer, so the real chance may be orders of magnitude lower.", "collisions_per_site_and_s_at_10_Pa": [4800.0, 4300.0, 4000.0], "log10_chance_per_collision_if_the_way_in_is_free": {"rev-vdW-DF2": [0.0, 0.0, -0.1], "r²SCAN+rVV10": [0.0, 0.0, 0.0], "optB88-vdW": [0.0, 0.0, 0.0], "RPBE": [-27.9, -23.9, -21.1], "range": [27.9, 23.9, 21.1], "range_without_RPBE": [0.0, 0.0, 0.1]}}}, "in_rev-vdW-DF2": {"apart": {"Ru(EtCp)2*": "Ru to 3 Ru; C to 1 Ru (×5)"}, "along_the_path": {"before": {"eV_against_the_top_on_the_structures_mesh": -0.11, "parting_Ru1–C26_Å": 2.42, "bonded": "Ru to 3 Ru; C to 1 Ru (×4)"}, "top": {"eV_against_the_top_on_the_structures_mesh": 0.0, "parting_Ru1–C26_Å": 2.83, "bonded": "Ru to 3 Ru; C to 1 Ru (×4); C to 2 Ru"}, "after": {"eV_against_the_top_on_the_structures_mesh": -0.4, "parting_Ru1–C26_Å": 4.11, "bonded": "Ru to 4 Ru; C to 1 Ru (×5)"}}, "at_the_top": {"bonds_to_the_slab_Å": {"Ru1–Ru(s)": [2.52, 2.56, 2.9], "C25–Ru(s)": [2.27], "C26–Ru(s)": [2.16, 2.35], "C28–Ru(s)": [2.37], "C30–Ru(s)": [2.31], "C32–Ru(s)": [2.26]}, "own_bonds_Å": {"C2–C6": 1.53, "Ru1–C9": 2.23, "C6–C9": 1.5, "Ru1–C10": 2.27, "C9–C10": 1.43, "Ru1–C12": 2.23, "C10–C12": 1.43, "Ru1–C14": 2.21, "C12–C14": 1.43, "Ru1–C16": 2.18, "C9–C16": 1.45, "C14–C16": 1.44, "C18–C22": 1.53, "C22–C25": 1.5, "C25–C26": 1.47, "Ru1–H27": 1.88, "C26–H27": 1.22, "C26–C28": 1.46, "C28–C30": 1.42, "C25–C32": 1.43, "C30–C32": 1.43}, "bader_charge_e": -0.34, "bader_charges_e": {"Ru1": 0.28, "C2": 0.03, "C6": 0.06, "C9": -0.07, "C10": -0.11, "C12": -0.1, "C14": -0.09, "C16": -0.12, "C18": 0.01, "C22": 0.07, "C25": -0.08, "C26": -0.21, "C28": -0.1, "C30": -0.1, "C32": -0.12}, "work_function_eV": {"the_layer_alone": 3.76, "with_it": 3.28}, "wavenumbers_cm-1": "120i 33 52 67 75 85 91 108 116 120 149 156 190 198 234 234 244 274 277 311 330 334 357 423 432 498 546 549 585 626 636 733 755 762 770 775 779 784 791 802 806 828 838 853 879 952 962 994 997 1020 1026 1033 1037 1042 1045 1050 1068 1120 1190 1201 1208 1216 1238 1242 1292 1321 1335 1341 1348 1353 1363 1369 1371 1403 1425 1427 1432 1442 1443 1446 1459 1639 2856 2897 2908 2932 2946 2958 2969 2995 2998 3003 3086 3125 3126 3136 3137 3146 3147", "to_the_nearest_spectators_Å": ["H20–H(l) 1.92", "H17–H(l) 2.08", "H23–H(l) 2.09"], "structure_Å": "Ru1 0.00 0.00 1.87; C2 3.39 2.74 3.56; H3 4.45 2.92 3.32; H4 2.84 3.67 3.34; H5 3.31 2.55 4.64; C6 2.85 1.57 2.74; H7 2.99 1.78 1.66; H8 3.45 0.66 2.95; C9 1.41 1.29 3.03; C10 0.90 0.31 3.93; H11 1.50 -0.43 4.46; C12 -0.53 0.44 3.99; H13 -1.20 -0.18 4.58; C14 -0.92 1.53 3.16; H15 -1.93 1.91 3.01; C16 0.27 2.05 2.56; H17 0.30 2.91 1.88; C18 4.02 -3.40 2.71; H19 4.89 -2.75 2.92; H20 4.17 -3.91 1.74; H21 4.00 -4.18 3.49; C22 2.72 -2.60 2.68; H23 2.82 -1.68 2.08; H24 2.48 -2.27 3.71; C25 1.56 -3.38 2.16; C26 0.25 -2.81 1.77; H27 -0.12 -1.81 2.35; C28 -0.64 -3.96 1.63; H29 -1.68 -3.89 1.34; C30 0.08 -5.15 1.88; H31 -0.31 -6.17 1.80; C32 1.42 -4.80 2.24; H33 2.18 -5.50 2.58; Ru(s) 1.03 0.42 -0.81; Ru(s) -1.45 0.61 -0.10; Ru(s) -0.14 -1.70 -0.04; Ru(s) 1.14 -4.19 0.08; H(l) 5.75 -3.23 0.90; H(l) 1.84 3.88 0.88; H(l) 4.28 -0.88 0.81"}}, "notes": ["In RPBE the reactant lies above the free molecule at this structure, so barriers and rates from that state mean little there."], "doubts": ["Some of these results are doubtful; see the notes after them."], "notes_on_the_results": {"doubts": ["Ru(EtCp)2* has a ring that lies on the surface, and holds its Ru by only one carbon, so it's well on the way to splitting.", "In rev-vdW-DF2 1 of 7 starts of Ru(EtCp)2* didn't stay as they were. The lowest of those became Ru(EtCp)* + (EtCp)*, 0.44 eV below the given state, which may be short-lived.", "Ru(EtCp)2* on the clean face has a ring that lies on the slab, and holds its Ru by only one carbon, so it's well on the way to splitting."]}, "run_times": ["a search for a fragment's layers with the learned potential PET-MAD (170 atoms): 4,888 s on 16 vCPUs (AMD EPYC).", "anneals by molecular dynamics, and relaxations with a learned potential, and not DFT (120 atoms): 128 s on one shared H100.", "relaxations with a learned potential, and not DFT (120 atoms): 1 s on one shared H100.", "rev-vdW-DF2 relaxation of a slab in our DFT code, 5 runs (120 atoms): 234 to 548 s each on 16 vCPUs (AMD EPYC, Intel Xeon).", "rev-vdW-DF2 single point on a slab in our DFT code, with a search for lower electronic states, 4 runs (120 to 153 atoms): 63 to 748 s each on 16 vCPUs (AMD EPYC).", "a search for a fragment's poses with the learned potential PET-MAD (133 atoms): 1,521 s on 16 vCPUs (AMD EPYC).", "a search for a step's saddles with the learned potential PET-MAD, 2 runs (133 to 153 atoms): 1,753 to 2,498 s each on 16 vCPUs (AMD EPYC, Intel Xeon).", "a search for a fragment's poses among spectators with the learned potential PET-MAD (153 atoms): 2,738 s on 16 vCPUs (Intel Xeon).", "rev-vdW-DF2 search for a saddle and its ends in our DFT code, with the learned potential PET-MAD choosing the steps (153 atoms): 4,497 s on 16 vCPUs (Intel Xeon).", "r²SCAN+rVV10 single point on a slab in our DFT code, with a search for lower electronic states, 2 runs (120 to 153 atoms): 257 to 481 s each on 16 vCPUs (AMD EPYC).", "optB88-vdW single point on a slab in our DFT code, with a search for lower electronic states, 2 runs (120 to 153 atoms): 94 to 203 s each on 16 vCPUs (AMD EPYC, Intel Xeon).", "RPBE single point on a slab in our DFT code, with a search for lower electronic states, 2 runs (120 to 153 atoms): 59 to 77 s each on 16 vCPUs (AMD EPYC, Intel Xeon).", "rev-vdW-DF2 force constants of an adsorbate by finite differences in our DFT code, 6 runs (153 atoms): 1,491 to 2,886 s each on 16 vCPUs (AMD EPYC, Intel Xeon)."]}